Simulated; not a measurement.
{"formula": "NaNd3GeS7", "space_group": "P6_3", "property": "phonon spectrum", "method": {"name": "harmonic phonons by finite displacements in r²SCAN", "program": "Our DFT code for the forces and phonopy 4.13 for the interpolation, with our own scripts for the force constants and sums", "known_error": "In our tests of r²SCAN on insulators without moments, the highest optical frequency at Γ, without any longitudinal shift, was typically 1.3% from the measured one (91 crystals) and the entropy at 298 K 1.2% (62), with nine in ten within about 6 and 4%, but one soft polar mode was 30% too low."}, "notes": ["The force constants are from frozen waves at 4 distinct wavevectors, on a superlattice that is at least 11 Å across.", "The LO–TO splitting is from Born charges and ε∞ found by perturbation theory in our DFT code with r²SCAN.", "The optical frequencies at Γ are without the shift of the longitudinal modes.", "The sums over the modes are given whether or not the crystal survives to each temperature, and leave out anharmonicity and thermal expansion.", "The sums also lack the part of the 4f electrons that are held in the core.", "An instability between the calculated wavevectors could be missed, as could a weak one to a uniform strain.", "The Debye temperature is that of a Debye spectrum with the same mean frequency, and can lie far from the usual one, which rests on the sound waves.", "The dispersion's lines are in the reciprocal axes of the conventional cell, and run from Γ up to the wave that doubles the primitive cell. A point with * is interpolated, which is least sure for the lowest branches, and can make a real mode imaginary. At ζ = 0 the longitudinal modes have their shift for that direction.", "Our tests of these vibrations against measurement had no crystal with a partly filled 4f shell in the core.", "The remaining notes are on the crystal's structure and ground state.", "Nd is calculated as trivalent, with its 4f electrons held in the core, so their moment and levels are left out. Its PAW file is pslibrary's, regenerated with an added f projector that was set by agreement with VASP.", "The gap in r²SCAN is usually too narrow, but the 4f levels that are left out, above all Pr's and Tb's, can really lie inside a wide gap, and make the real one narrower still."], "values": {"has_imaginary_modes": false, "highest_frequency_cm-1": 436, "optical_frequencies_at_gamma_cm-1": [52, 80, 80, 81, 81, 84, 86, 86, 88, 102, 102, 103, 103, 115, 118, 118, 125, 125, 126, 132, 150, 152, 160, 160, 176, 176, 178, 178, 185, 185, 191, 191, 195, 195, 195, 197, 202, 211, 213, 213, 216, 216, 221, 234, 234, 237, 237, 247, 247, 248, 256, 256, 265, 269, 269, 275, 284, 284, 295, 302, 302, 362, 363, 372, 372, 385, 385, 424, 425], "highest_longitudinal_frequency_at_gamma_cm-1": 436, "frequencies_at_zone_boundary_cm-1": {"M": [45, 45, 52, 55, 73, 73, 78, 81, 84, 86, 87, 90, 94, 95, 101, 102, 110, 113, 121, 124, 126, 127, 139, 141, 147, 161, 170, 175, 179, 180, 183, 183, 185, 187, 190, 193, 196, 198, 203, 207, 209, 212, 213, 216, 217, 221, 231, 238, 240, 243, 251, 252, 253, 258, 263, 265, 271, 275, 275, 289, 296, 297, 301, 303, 362, 363, 372, 383, 387, 388, 425, 425], "L": [65, 65, 68, 68, 73, 73, 78, 78, 85, 85, 93, 93, 100, 100, 109, 109, 121, 121, 126, 126, 130, 130, 158, 158, 160, 160, 166, 166, 168, 168, 173, 173, 177, 177, 186, 186, 204, 204, 207, 207, 218, 218, 220, 220, 225, 225, 241, 241, 243, 243, 252, 252, 261, 261, 265, 265, 270, 270, 279, 279, 290, 290, 298, 298, 366, 366, 378, 378, 379, 379, 428, 428], "A": [65, 65, 70, 70, 78, 78, 79, 79, 79, 79, 96, 96, 101, 101, 105, 105, 116, 116, 126, 126, 131, 131, 157, 157, 158, 158, 164, 164, 171, 171, 175, 175, 180, 180, 186, 186, 196, 196, 202, 202, 221, 221, 222, 222, 229, 229, 244, 244, 246, 246, 251, 251, 260, 260, 265, 265, 271, 271, 283, 283, 284, 284, 298, 298, 366, 366, 377, 377, 379, 379, 429, 429]}, "dispersion_cm-1": {"(ζ, 0, 0)": {"ζ = 0": [0, 0, 0, 52, 80, 80, 81, 81, 84, 86, 86, 88, 102, 102, 103, 104, 115, 118, 121, 125, 125, 126, 132, 150, 152, 160, 167, 176, 176, 178, 184, 185, 185, 191, 194, 195, 195, 195, 197, 203, 211, 213, 213, 216, 216, 221, 234, 237, 237, 247, 247, 248, 256, 256, 264, 265, 269, 275, 285, 285, 295, 295, 302, 305, 362, 363, 373, 385, 385, 388, 424, 425], "ζ = 1/4*": [26, 28, 44, 54, 72, 77, 78, 80, 82, 85, 88, 91, 98, 100, 102, 103, 113, 117, 123, 123, 126, 126, 135, 147, 149, 160, 168, 176, 178, 180, 182, 185, 186, 190, 190, 194, 196, 197, 200, 205, 209, 212, 213, 216, 217, 221, 233, 236, 240, 244, 249, 252, 254, 258, 262, 266, 270, 274, 282, 287, 295, 296, 302, 304, 362, 363, 372, 384, 386, 388, 424, 425], "ζ = 1/2": [45, 45, 52, 55, 73, 73, 78, 81, 84, 86, 87, 90, 94, 95, 101, 102, 110, 113, 121, 124, 126, 127, 139, 141, 147, 161, 170, 175, 179, 180, 183, 183, 185, 187, 190, 193, 196, 198, 203, 207, 209, 212, 213, 216, 217, 221, 231, 238, 240, 243, 251, 252, 253, 258, 263, 265, 271, 275, 275, 289, 296, 297, 301, 303, 362, 363, 372, 383, 387, 388, 425, 425]}, "(ζ, ζ, 0)": {"ζ = 0": [0, 0, 0, 52, 80, 80, 81, 81, 84, 86, 86, 88, 102, 102, 103, 104, 115, 118, 121, 125, 125, 126, 132, 150, 152, 160, 167, 176, 176, 178, 184, 185, 185, 191, 194, 195, 195, 195, 197, 203, 211, 213, 213, 216, 216, 221, 234, 237, 237, 247, 247, 248, 256, 256, 264, 265, 269, 275, 285, 285, 295, 295, 302, 305, 362, 363, 373, 385, 385, 388, 424, 425], "ζ = 1/3*": [46, 57, 59, 59, 61, 61, 82, 82, 85, 87, 87, 90, 94, 98, 98, 103, 112, 112, 115, 124, 124, 128, 140, 142, 142, 166, 166, 178, 178, 180, 183, 184, 184, 189, 190, 190, 198, 198, 201, 209, 209, 212, 215, 215, 217, 220, 232, 238, 238, 244, 252, 252, 252, 258, 258, 270, 270, 276, 283, 283, 295, 299, 301, 301, 363, 363, 372, 385, 385, 388, 425, 425], "ζ = 1/2": [45, 45, 52, 55, 73, 73, 78, 81, 84, 86, 87, 90, 94, 95, 101, 102, 110, 113, 121, 124, 126, 127, 139, 141, 147, 161, 170, 175, 179, 180, 183, 183, 185, 187, 190, 193, 196, 198, 203, 207, 209, 212, 213, 216, 217, 221, 231, 238, 240, 243, 251, 252, 253, 258, 263, 265, 271, 275, 275, 289, 296, 297, 301, 303, 362, 363, 372, 383, 387, 388, 425, 425]}, "(0, 0, ζ)": {"ζ = 0": [0, 0, 0, 55, 80, 80, 81, 81, 84, 86, 86, 88, 102, 102, 103, 103, 118, 118, 120, 125, 125, 126, 148, 150, 160, 160, 162, 176, 176, 178, 178, 185, 185, 191, 191, 195, 195, 195, 197, 203, 213, 213, 214, 216, 216, 234, 234, 237, 237, 246, 247, 247, 248, 256, 256, 269, 269, 275, 285, 285, 294, 295, 302, 302, 362, 363, 373, 373, 385, 385, 425, 436], "ζ = 1/4*": [42, 43, 63, 66, 71, 73, 76, 80, 85, 86, 88, 89, 99, 102, 104, 106, 121, 121, 126, 127, 128, 130, 150, 152, 154, 161, 168, 169, 171, 172, 176, 177, 181, 184, 189, 194, 196, 196, 199, 205, 216, 220, 220, 220, 222, 235, 236, 237, 238, 242, 243, 254, 254, 260, 267, 267, 270, 272, 280, 288, 289, 295, 296, 297, 363, 366, 373, 375, 382, 383, 426, 433], "ζ = 1/2": [65, 65, 70, 70, 78, 78, 79, 79, 79, 79, 96, 96, 101, 101, 105, 105, 116, 116, 126, 126, 131, 131, 157, 157, 158, 158, 164, 164, 171, 171, 175, 175, 180, 180, 186, 186, 196, 196, 202, 202, 221, 221, 222, 222, 229, 229, 244, 244, 246, 246, 251, 251, 260, 260, 265, 265, 271, 271, 283, 283, 284, 284, 298, 298, 366, 366, 377, 377, 379, 379, 429, 429]}}, "density_of_states": {"bin_width_cm-1": 25, "percent_of_modes": [0, 1, 7, 10, 8, 6, 9, 10, 11, 8, 9, 8, 1, 0, 4, 5, 0, 3]}, "mean_frequency_cm-1": 201, "mean_frequency_by_element_cm-1": {"Na": 227, "Nd": 105, "Ge": 214, "S": 236}, "debye_temperature_of_the_mean_frequency_K": 385, "widest_gap_cm-1": 57, "branch_groups": [{"branches": 64, "range_cm-1": [0, 305], "kinetic_energy_percent": {"S": 56, "Nd": 28}}, {"branches": 6, "range_cm-1": [362, 388], "kinetic_energy_percent": {"S": 79, "Ge": 21}}, {"branches": 2, "range_cm-1": [424, 436], "kinetic_energy_percent": {"S": 70, "Ge": 30}}], "zero_point_energy_meV_per_atom": 37.3, "vibrational_free_energy_meV_per_atom": {"50 K": 37, "100 K": 34, "200 K": 17, "298 K": -9, "600 K": -132, "1000 K": -354}, "vibrational_entropy_J_per_K_mol_atoms": {"50 K": 2.8, "100 K": 9.4, "200 K": 21.5, "298 K": 30.2, "600 K": 46.8, "1000 K": 59.3}, "isochoric_heat_capacity_J_per_K_mol_atoms": {"50 K": 5.8, "100 K": 13.7, "200 K": 20.6, "298 K": 22.8, "600 K": 24.4, "1000 K": 24.7}, "isochoric_specific_heat_at_298_K_J_per_g_K": 0.363, "mean_on_site_force_constant_N_per_m": {"Na": 74, "Nd": 113, "Ge": 266, "S": 118}, "rms_displacement_along_one_axis_at_298_K_Å": {"Na": 0.098, "Nd": 0.086, "Ge": 0.083, "S": 0.089}, "rms_displacement_along_one_axis_at_0_K_Å": {"Na": 0.06, "Nd": 0.036, "Ge": 0.04, "S": 0.051}, "rms_displacement_by_axis_at_298_K_Å": {"Na": {"c": 0.097, "perpendicular to c": 0.098}, "Nd": {"c": 0.09, "perpendicular to c": 0.085}, "Ge": {"c": 0.074, "perpendicular to c": 0.088}, "S": {"c": 0.09, "perpendicular to c": 0.089}}}, "structure": {"cell": {"a": 10.282, "c": 5.846}, "sites": [["Na", "2a", 0, 0, 0], ["Nd", "6c", 0.127, 0.3603, 0.2702], ["Ge", "2b", "1/3", "2/3", 0.8542], ["S", "2b", "1/3", "2/3", 0.4806], ["S", "6c", 0.0915, 0.2576, 0.7482], ["S", "6c", 0.1075, 0.5874, 0.0082]], "relaxed_in": "r²SCAN", "starting_structure": "a calculated one from the Materials Project"}, "ground_state": {"method": "r²SCAN", "program": "our DFT code", "energy_above_hull_meV_per_atom": 3, "magnetic_order_without_4f_moments": "none"}, "notes_on_the_results": {"notes": ["The zone's boundary is listed only where a wave doubles the cell. The softest mode there has 69% of its kinetic energy on Nd and 23% on S, and moves the atoms mostly perpendicular to c. Nd moves furthest."]}, "run_times": {"this_property": ["Our DFT code, r²SCAN single point (24 atoms, 72 k-points): 61 s on 4 vCPUs (AMD EPYC).", "Our DFT code, r²SCAN single point, 108 runs: from 36 s (24 atoms, 72 k-points) to 88 s (48 atoms, 36 k-points) on 16 vCPUs (AMD EPYC), summing to 1.9 h.", "Our DFT code, r²SCAN DFPT permittivity and Born charges with their ground state (24 atoms, 45 k-points, 96-point k-mesh for the field's response in a reduced basis): 5.7 min on 16 vCPUs (AMD EPYC).", "phonopy, phonon spectrum and thermal properties from given force constants (24 atoms): 5 s on 4 vCPUs (AMD EPYC).", "phonopy, phonon density of states from given force constants (24 atoms): 3 s on 4 vCPUs (AMD EPYC).", "phonopy, phonon dispersion from given force constants (24 atoms): 2 s on 4 vCPUs (AMD EPYC).", "Together these used 33 vCPU-hours."]}}